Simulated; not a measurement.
{"formula": "CdO", "space_group": "Fm-3m", "property": "the elastic constants, and the bulk, shear and Young's moduli, in a hybrid", "method": {"name": "small strains in a hybrid, starting from the crystal as relaxed in HSEsol", "program": "dft", "run_in": "HSEsol", "as_run": ["The DFT code strained the relaxed crystal in HSEsol. Its stresses aren't corrected for its coarse k-mesh, since r²SCAN's gap is so narrow that a strain may close it."], "in_general": "The crystal is strained slightly along each independent direction, in the hybrid that relaxed it and its own magnetic order. Each cell's atoms are relaxed on a coarse k-mesh, and r²SCAN's change of stress on a fine one corrects for that, except in a magnetic or correlated insulator, or where a strain nearly closes r²SCAN's gap. The moduli are Hill's means at 0 K. The DFT code relaxes the crystal and each strained cell's atoms, and gives the stresses. Our own scripts combine them and fit the constants."}, "caution": "Some of these results are doubtful; see the notes after them.", "structure": {"cell": {"a": 4.656}, "sites": [["Cd", "4a", 0, 0, 0], ["O", "4b", 0.5, 0.5, 0.5]], "relaxed_in": "HSEsol", "starting_structure": "a measured one from the Crystallography Open Database"}, "values": {"bulk_modulus_in_GPa": 160, "shear_modulus_in_GPa": 57, "Young's_modulus_in_GPa": 153}, "notes_on_the_results": {"notes": ["The DFT code strained the relaxed crystal in HSEsol. Its stresses aren't corrected for its coarse k-mesh, since r²SCAN's gap is so narrow that a strain may close it.", "Elastic constants in GPa (atoms relaxed under strains of about 1%): C₁₁ = 235, C₁₂ = 122, C₄₄ = 57.2.", "A polycrystal, by Hill's mean: bulk modulus 160 GPa, shear modulus 57.0 GPa, Young's modulus 153 GPa, Poisson's ratio 0.34."]}, "run_times": {"this_calculation": ["HSEsol relaxation in a fixed cell for the elastic constants, 3 runs (2 atoms, 7×7×7 k-mesh, 1 step): 4 to 15 s each on 16 vCPUs (Intel Xeon), summing to 27 s."]}}